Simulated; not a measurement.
{"series": "Ions by the loss of Br from CBrX3, in the gas", "what_changes": "the ligand X", "about": "These values are gathered from the members' own records, and the series may have further members that aren't given here. A pair of members is compared in the methods that have both. The methods disagree on it if two put it in opposite orders, each by more than any stated margin, and it's otherwise too close to tell if one is within that margin. Signs are counted likewise. A percentage is null where the mean size is within the margin. Agreement between methods doesn't show that they're right.", "quantities": [{"quantity": "the threshold at 0 K of dissociative attachment, with the electron on what is lost, in eV", "methods_and_checks": ["A threshold is the least energy that an electron has to bring for the parts at rest, with no barrier or resonance calculated, and a negative one means that the step gives out energy. Single points in PySCF, in a triple-zeta basis with diffuse functions (quadruple zeta for CCSD(T)), on ωB97X-D3(BJ) structures, with a shared spin–orbit shift and, unless the value is vertical, zero-point energy. A member may never have been made. Each ion has the lowest form that any start reached. Other isomers weren't searched for, and may lie lower. Thresholds of attachment aren't checked against measurements."], "members": [{"member": "e⁻ + CH3Br → CH3 + Br⁻ (X = H)", "ωB97M-V": -0.33, "PBE0-D3(BJ)": -0.32, "r²SCAN-D4": -0.51, "B2GP-PLYP-D3(BJ)": -0.39, "CCSD(T)": -0.36}, {"member": "e⁻ + CF3Br → CF3 + Br⁻ (X = F)", "ωB97M-V": -0.25, "PBE0-D3(BJ)": -0.35, "r²SCAN-D4": -0.42, "B2GP-PLYP-D3(BJ)": -0.38, "CCSD(T)": -0.3}, {"member": "e⁻ + CCl3Br → CCl3 + Br⁻ (X = Cl)", "ωB97M-V": -1.04, "PBE0-D3(BJ)": -1.13, "r²SCAN-D4": -1.25, "B2GP-PLYP-D3(BJ)": -1.05, "CCSD(T)": -1.0}, {"member": "e⁻ + CBrI3 → CI3 + Br⁻ (X = I)", "ωB97M-V": -1.09, "PBE0-D3(BJ)": -1.17, "r²SCAN-D4": -1.35, "B2GP-PLYP-D3(BJ)": -1.03, "CCSD(T)": -1.12}], "agreement": {"margin": 0.05, "all methods": {"on_each_member's_sign": {"agree": 4, "disagree": 0}, "on_each_pair's_order": {"agree": 4, "disagree": 0, "too_close_to_tell": 2}}, "PBE0-D3(BJ) against ωB97M-V": {"on_each_member's_sign": {"agree": 4, "disagree": 0}, "on_each_pair's_order": {"agree": 4, "disagree": 0, "too_close_to_tell": 2}, "mean_difference": -0.065, "mean_absolute_difference_as_percent_of_the_mean_size": 10.3, "mean_absolute_difference_in_changes_between_members_as_percent_of_their_mean_size": 10.5}, "r²SCAN-D4 against ωB97M-V": {"on_each_member's_sign": {"agree": 4, "disagree": 0}, "on_each_pair's_order": {"agree": 5, "disagree": 0, "too_close_to_tell": 1}, "mean_difference": -0.205, "mean_absolute_difference_as_percent_of_the_mean_size": 30.3, "mean_absolute_difference_in_changes_between_members_as_percent_of_their_mean_size": 9.3}, "B2GP-PLYP-D3(BJ) against ωB97M-V": {"on_each_member's_sign": {"agree": 4, "disagree": 0}, "on_each_pair's_order": {"agree": 4, "disagree": 0, "too_close_to_tell": 2}, "mean_difference": -0.035, "mean_absolute_difference_as_percent_of_the_mean_size": 9.6, "mean_absolute_difference_in_changes_between_members_as_percent_of_their_mean_size": 19.2}, "CCSD(T) against ωB97M-V": {"on_each_member's_sign": {"agree": 4, "disagree": 0}, "on_each_pair's_order": {"agree": 5, "disagree": 0, "too_close_to_tell": 1}, "mean_difference": -0.0175, "mean_absolute_difference_as_percent_of_the_mean_size": 5.5, "mean_absolute_difference_in_changes_between_members_as_percent_of_their_mean_size": 8.4}}}, {"quantity": "the threshold at 0 K of dissociative ionisation, in eV", "methods_and_checks": ["A threshold is the least energy that an electron has to bring for the parts at rest, with no barrier or resonance calculated, and a negative one means that the step gives out energy. Single points in PySCF, in a triple-zeta basis with diffuse functions (quadruple zeta for CCSD(T)), on ωB97X-D3(BJ) structures, with a shared spin–orbit shift and, unless the value is vertical, zero-point energy. A member may never have been made. Each ion has the lowest form that any start reached. Other isomers weren't searched for, and may lie lower. The check that follows covers only the members that are marked as within it. On 16 measured thresholds of dissociative ionisation (of halomethanes, three hydrides and three carbonyls), ωB97M-V is off by a mean of 0.25 eV (2.1%), which passes the limit of 3% that was set beforehand, as do its trends."], "members": [{"member": "e⁻ + CH3Br → CH3⁺ + Br + 2 e⁻ (X = H)", "note": "It's within the check.", "ωB97M-V": 12.64, "PBE0-D3(BJ)": 12.93, "r²SCAN-D4": 12.97, "B2GP-PLYP-D3(BJ)": 12.62, "CCSD(T)": 12.71}, {"member": "e⁻ + CF3Br → CF3⁺ + Br + 2 e⁻ (X = F)", "note": "It's within the check.", "ωB97M-V": 11.89, "PBE0-D3(BJ)": 12.0, "r²SCAN-D4": 12.03, "B2GP-PLYP-D3(BJ)": 11.92, "CCSD(T)": 11.99}, {"member": "e⁻ + CBrI3 → CI3⁺ + Br + 2 e⁻ (X = I)", "note": "It's within the check.", "ωB97M-V": 9.67, "PBE0-D3(BJ)": 9.57, "r²SCAN-D4": 9.41, "B2GP-PLYP-D3(BJ)": 9.55, "CCSD(T)": 9.6}], "agreement": {"margin": 0.05, "all methods": {"on_each_member's_sign": {"agree": 3, "disagree": 0}, "on_each_pair's_order": {"agree": 3, "disagree": 0}}, "PBE0-D3(BJ) against ωB97M-V": {"on_each_member's_sign": {"agree": 3, "disagree": 0}, "on_each_pair's_order": {"agree": 3, "disagree": 0}, "mean_difference": 0.1, "mean_absolute_difference_as_percent_of_the_mean_size": 1.5, "mean_absolute_difference_in_changes_between_members_as_percent_of_their_mean_size": 13.1}, "r²SCAN-D4 against ωB97M-V": {"on_each_member's_sign": {"agree": 3, "disagree": 0}, "on_each_pair's_order": {"agree": 3, "disagree": 0}, "mean_difference": 0.07, "mean_absolute_difference_as_percent_of_the_mean_size": 2.1, "mean_absolute_difference_in_changes_between_members_as_percent_of_their_mean_size": 19.9}, "B2GP-PLYP-D3(BJ) against ωB97M-V": {"on_each_member's_sign": {"agree": 3, "disagree": 0}, "on_each_pair's_order": {"agree": 3, "disagree": 0}, "mean_difference": -0.0367, "mean_absolute_difference_as_percent_of_the_mean_size": 0.5, "mean_absolute_difference_in_changes_between_members_as_percent_of_their_mean_size": 5.1}, "CCSD(T) against ωB97M-V": {"on_each_member's_sign": {"agree": 3, "disagree": 0}, "on_each_pair's_order": {"agree": 3, "disagree": 0}, "mean_difference": 0.0333, "mean_absolute_difference_as_percent_of_the_mean_size": 0.7, "mean_absolute_difference_in_changes_between_members_as_percent_of_their_mean_size": 5.7}}}, {"quantity": "the threshold at 0 K of dissociative attachment, with the electron on what remains, in eV", "methods_and_checks": ["A threshold is the least energy that an electron has to bring for the parts at rest, with no barrier or resonance calculated, and a negative one means that the step gives out energy. Single points in PySCF, in a triple-zeta basis with diffuse functions (quadruple zeta for CCSD(T)), on ωB97X-D3(BJ) structures, with a shared spin–orbit shift and, unless the value is vertical, zero-point energy. A member may never have been made. Each ion has the lowest form that any start reached. Other isomers weren't searched for, and may lie lower. Thresholds of attachment aren't checked against measurements."], "members": [{"member": "e⁻ + CH3Br → CH3⁻ + Br (X = H)", "ωB97M-V": 2.85, "PBE0-D3(BJ)": 3.02, "r²SCAN-D4": 2.95, "B2GP-PLYP-D3(BJ)": 2.89, "CCSD(T)": 2.85}, {"member": "e⁻ + CF3Br → CF3⁻ + Br (X = F)", "ωB97M-V": 1.15, "PBE0-D3(BJ)": 1.42, "r²SCAN-D4": 1.4, "B2GP-PLYP-D3(BJ)": 1.19, "CCSD(T)": 1.19}, {"member": "e⁻ + CBrI3 → CI3⁻ + Br (X = I)", "ωB97M-V": -0.23, "PBE0-D3(BJ)": -0.23, "r²SCAN-D4": -0.43, "B2GP-PLYP-D3(BJ)": -0.18, "CCSD(T)": -0.32}], "agreement": {"margin": 0.05, "all methods": {"on_each_member's_sign": {"agree": 3, "disagree": 0}, "on_each_pair's_order": {"agree": 3, "disagree": 0}}, "PBE0-D3(BJ) against ωB97M-V": {"on_each_member's_sign": {"agree": 3, "disagree": 0}, "on_each_pair's_order": {"agree": 3, "disagree": 0}, "mean_difference": 0.147, "mean_absolute_difference_as_percent_of_the_mean_size": 10.4, "mean_absolute_difference_in_changes_between_members_as_percent_of_their_mean_size": 8.8}, "r²SCAN-D4 against ωB97M-V": {"on_each_member's_sign": {"agree": 3, "disagree": 0}, "on_each_pair's_order": {"agree": 3, "disagree": 0}, "mean_difference": 0.05, "mean_absolute_difference_as_percent_of_the_mean_size": 13.0, "mean_absolute_difference_in_changes_between_members_as_percent_of_their_mean_size": 14.6}, "B2GP-PLYP-D3(BJ) against ωB97M-V": {"on_each_member's_sign": {"agree": 3, "disagree": 0}, "on_each_pair's_order": {"agree": 3, "disagree": 0}, "mean_difference": 0.0433, "mean_absolute_difference_as_percent_of_the_mean_size": 3.1, "mean_absolute_difference_in_changes_between_members_as_percent_of_their_mean_size": 0.3}, "CCSD(T) against ωB97M-V": {"on_each_member's_sign": {"agree": 3, "disagree": 0}, "on_each_pair's_order": {"agree": 3, "disagree": 0}, "mean_difference": -0.0167, "mean_absolute_difference_as_percent_of_the_mean_size": 3.1, "mean_absolute_difference_in_changes_between_members_as_percent_of_their_mean_size": 4.2}}}]}